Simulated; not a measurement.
{"reaction": "[Ge(H₂O)₄]²⁺ + C₆H₄O₂²⁻ ⇌ [Ge(C₆H₄O₂)(H₂O)] + 3 H₂O", "what": "Binding of C₆H₄O₂²⁻, to give Ge(II) with 1 × catecholate, at a net charge of 0", "ligand": {"name": "catecholate", "as_a_neutral_molecule": "C₆H₆O₂", "SMILES_without_its_movable_protons,_and_with_its_donors_numbered": "[O-:1]c1ccccc1[O-:2]"}, "about": "An equilibrium in water at 25 °C and infinite dilution, of the sort that decides what wet etches, cleans and polishes dissolve and keep in solution. A complex here has one central atom, and is given in its lowest form found, with whatever number of bound waters that has. Ions and ligands are crossed to fill series, so many of these species would really precipitate, polymerise or react further, or form too slowly to be seen, and none of that is considered.", "series": ["Binding of C₆H₄O₂²⁻, to give M(II) with 1 × catecholate, at a net charge of 0", "Binding of L, with a charge of −2, to give Ge(II) with 1 × L, at a net charge of 0", "Binding of C₆H₄O₂²⁻, to give Ge(II) with n × catecholate, at a net charge of +2 − 2n"], "method": {"solvent": "There are two models of the water, both inside a continuum. The fuller one gives each solute 12 explicit outer waters, beyond any that are bound to its centre. The other has no outer waters. The continuum has no hydrogen bonds, and hydrates small or highly charged ions too weakly, so without outer waters a reaction that neutralises charge is often too favourable by many powers of ten.", "structures": "The learned potential OrbMol-v2, with a cheap continuum and corrections from DFT, searched the number of bound waters, the donors, the protons' places, the shape and the conformation. The lowest forms were then relaxed in B3LYP-D4 by PySCF, in C-PCM water with SMD's radii, with def2-SVP on H to F, def2-TZVP on heavier atoms (less the main groups' f functions), and diffuse functions on N, chalcogens and halogens. They were ranked by their free energy in ωB97M-V, the main method, less 8 kJ/mol for each bound water, which is our estimate of its gain from outer waters. The lowest was given outer waters, as were any close second and any likely form with one or two more bound waters, which may last only among outer ones. The lowest of those was then taken, by that method and the potential's vibrations, or by DFT's own where those were in doubt. It's used in every method. The model with no outer waters uses the form from which that cluster was begun, which needn't be its own lowest. Except under its clusters, a species is described below as it is with no outer waters.", "outer_waters": "The learned potential searched about 250 arrangements of the outer waters on that form, and B3LYP-D4 relaxed the whole of the likeliest cluster in which the solute keeps its protons and ligands. Its vibrations are from one-sided differences of DFT's forces, less the potential's estimate of their anharmonic error. A solute X has the chemical potential of X(H₂O)₁₂, less that of (H₂O)₁₂ at a twelfth of the liquid's concentration. One minimum so stands for the liquid's many arrangements. Bound waters may come off as it relaxes, which leaves more than 12 outer ones, and those further ones are subtracted at water's own chemical potential. The solute's conformation isn't searched again among the waters, so it may keep an inner hydrogen bond that they would really open. A free ligand, or an ion with only water's ligands, usually has the mean of two or three independent searches. Any CCSD(T) value with outer waters is ωB97M-V's, plus what CCSD(T) changes in the reaction without them, in which each proton is for this counted as H₃O⁺ less H₂O. There is none if a species has another form among the waters.", "free_energies": "All methods share the terms for nuclear motion: a rigid rotor with B3LYP-D4's unscaled harmonic vibrations, from differences of its forces, with Grimme's free-rotor entropy for modes under about 100 cm⁻¹. Small imaginary wavenumbers, which waters' nearly free turns often give, count as real. The terms include the spin's multiplicity and the symmetry number, which for a complex and its clusters is that of its donors on the nearest ideal polyhedron, halved if it's chiral and its ligand isn't. A linear complex has the whole molecule's, if that is larger. Other forms, conformers and orbital degeneracy aren't counted. Solutes are at 1 mol/L, and water is the pure liquid.", "energies": "Final energies are single points by PySCF, in the def2-TZVPD basis with density fitting, in SMD's continuum of water at 25 °C, with SMD18's radii for Br and I and at least 2 Å for each metal. Elements past Kr have def2's scalar-relativistic core potentials, and there is no other relativity, no spin–orbit coupling and no counterpoise correction. The second continuum is C-PCM, with 1.2 times the van der Waals radii (1.32 Å for H, and at least 2.4 Å for metals) and no surface tensions. The values in a vacuum are on the same structures. There most ions with two or more negative charges don't bind their last electrons, which only the basis holds in. CCSD(T) is a composite estimate of its basis limit in a vacuum, with ωB97M-V's solvation energy added: Hartree–Fock in quadruple zeta, MP2's correlation extrapolated from triple and quadruple zeta (both by PySCF), and Psi4's DLPNO-CCSD(T) less its local MP2 in triple zeta, with its normal cut-offs, but for a tight one on pairs and looser ones on triples. The bases are jun-cc-pV(n+d)Z for H, B to F and Al to Cl, cc-pwCVnZ for the d block, and aug-cc-pwCVnZ less its highest diffuse shell for the heavier p block, with core potentials from Cu on. The d block's outer cores and the heavier p block's d shells are correlated, and other cores are frozen. On 14 small reactions of ours, the local approximation was 0.014 eV (0.6% of their mean size) from canonical CCSD(T) on average, and at most 0.04 eV (3%), and bound every complex a little too weakly.", "water": "With outer waters, a water molecule's chemical potential is the step from (H₂O)₁₂ to (H₂O)₁₃, by the means of about 16 searches of each. Without them, it's that of one molecule in the continuum, at 55.34 mol/L.", "properties": "Charges, spins and Wiberg's bond orders are of ωB97M-V's orbitals in SMD, in intrinsic atomic orbitals that are built on the free atoms' Hartree–Fock orbitals. The frontier levels are that calculation's too, where the lowest empty one is often a diffuse state, and the dipole is about the centre of mass.", "tests": "Of 464 species that were searched again with twice the starts, 13 came out over 14 kJ/mol lower with outer waters, which is 2.5 powers of ten in a constant, and 13 as much higher. The largest fall was 25 kJ/mol. Of 925 searches of outer waters on ions that had several, 1 ended over 25 kJ/mol above their middle one, or the lower of two. Such a stray is left out, but wouldn't be noticed in a complex with a ligand, which nearly always has only one. In 189 reactions with no outer waters, ωB97M-V/def2-QZVPPD was 2.9 kJ/mol from the main method on average (4.2% of their free energies' mean size). In 189 reactions with no outer waters, ωB97M-V by Psi4 was 0.9 kJ/mol from the main method on average (1.3% of their free energies' mean size).", "runs": "The runs below include those on rival forms, whose warnings needn't apply to the forms that are used."}, "results": [{"model": "with 12 outer waters", "equation": "[Ge(H₂O)₄]²⁺ + C₆H₄O₂²⁻ ⇌ [Ge(C₆H₄O₂)(H₂O)] + 3 H₂O", "known_error": "Against 553 binding constants that were measured, or follow from measured constants, ωB97M-V's values with 12 outer waters were 2.5 powers of ten off on average (50% of their mean size), with a mean error of +1.8. The other methods' average misses were: PBE0-D3(BJ) 3.3, r²SCAN-D4 2.9, CCSD(T) 2.5 (on 131). Between like-charged cases that differ only in the ion or the ligand, the 2741 changes were off by 67% of their measured mean size, and 92% of the 1754 of a power of ten or more had the right sign. Within one oxidation state, the 2708 changes were off by 67% of their measured mean size, and 92% of the 1736 of a power of ten or more had the right sign. The check of ωB97M-V, whose marks were 2 powers of ten, 50% and 85%, was missed. For the 172 with a ligand that we class, like this one, as binding by two donors, the mean error was +2.3, with a standard deviation of 1.8. For the 77 with this case's charges, the mean error was +2.1, with a standard deviation of 2.1. For the 9 with this ligand, the mean error was +2.7, with a standard deviation of 2.2. Too few have this ion to give an error for those.", "scatter": "Independent searches of one solute's outer waters scatter by about 6 kJ/mol, which here is a standard deviation of about 1.4 in the value.", "log₁₀ K of binding": {"ωB97M-V": 28.7, "PBE0-D3(BJ)": 28.0, "r²SCAN-D4": 25.5}, "agreement": "The 3 methods agree in sign, and span 3.2, or 11% of ωB97M-V's value. They share the structures and the model of the water, whose errors aren't in that spread."}, {"model": "with no outer waters", "equation": "[Ge(H₂O)₄]²⁺ + C₆H₄O₂²⁻ ⇌ [Ge(C₆H₄O₂)(H₂O)] + 3 H₂O", "known_error": "Against 553 binding constants that were measured, or follow from measured constants, ωB97M-V's values with no outer waters were 9.3 powers of ten off on average (185% of their mean size), with a mean error of +9.3. The other methods' average misses were: PBE0-D3(BJ) 10.0, r²SCAN-D4 10.1, LC-ωPBE-D3(BJ) 10.4, CCSD(T) 9.1 (on 188). Between like-charged cases that differ only in the ion or the ligand, the 2741 changes were off by 121% of their measured mean size, and 93% of the 1754 of a power of ten or more had the right sign. Within one oxidation state, the 2708 changes were off by 120% of their measured mean size, and 93% of the 1736 of a power of ten or more had the right sign. The check of ωB97M-V, whose marks were 2 powers of ten, 50% and 85%, was missed. For the 172 with a ligand that we class, like this one, as binding by two donors, the mean error was +9.8, with a standard deviation of 4.6. For the 77 with this case's charges, the mean error was +10.2, with a standard deviation of 3.4. For the 9 with this ligand, the mean error was +15.7, with a standard deviation of 6.3. Too few have this ion to give an error for those.", "log₁₀ K of binding": {"ωB97M-V": 52.1, "PBE0-D3(BJ)": 52.2, "r²SCAN-D4": 51.2, "LC-ωPBE-D3(BJ)": 54.8, "CCSD(T)": 54.7}, "agreement": "The 5 methods agree in sign, and span 3.6, or 7% of ωB97M-V's value. They share the structures and the model of the water, whose errors aren't in that spread.", "in_another_continuum": {"ωB97M-V in C-PCM": 67.7}}], "free_energy's_parts_kJ_per_mol": {"ωB97M-V energy in a vacuum": -2016.2, "ωB97M-V SMD solvation": 1752.1, "B3LYP-D4 nuclear motion, with spin and symmetry": -33.5, "total with no outer waters": -297.6, "ωB97M-V change to the model with outer waters": 133.5, "total with 12 outer waters": -164.1}, "species": [{"species": "[Ge(H₂O)₄]²⁺", "spin": "singlet", "coordination_number": 4, "shape": "distorted seesaw", "bonds_to_the_centre": [{"donor": "H₂O", "B3LYP-D4_lengths_Å": [2.044, 2.076, 2.271, 2.273], "ωB97M-V_bond_orders": [0.49, 0.47, 0.32, 0.33]}], "ωB97M-V_charges_e": {"Ge": 1.07, "H₂O, on average": 0.23}, "most_positive_proton": {"on": "O", "ωB97M-V_charge_e": 0.459, "B3LYP-D4_bond_length_Å": 0.976}, "ωB97M-V_levels_eV": {"highest filled": -10.765, "lowest empty": 0.534}, "ωB97M-V_dipole_D": 6.5, "ωB97M-V_SMD_solvation_energy_kJ_per_mol": -983.4, "CCSD_T1_diagnostic": 0.0112, "B3LYP-D4_zero_point_energy_kJ_per_mol": 257.7, "symmetry_number": 2, "searched": {"relaxations by the learned potential": 264, "constitutions ranked by DFT": 8, "forms that DFT began to relax": 6}, "other_forms": [{"form": "[Ge(H₂O)₅]²⁺", "spin": "singlet", "shape": "square pyramidal", "donors": {"H₂O": 5}, "free_energy_above_it_with_no_outer_waters_kJ_per_mol": {"ωB97M-V": 10.6, "PBE0-D3(BJ)": 9.4, "r²SCAN-D4": 7.6, "LC-ωPBE-D3(BJ)": 15.4}}, {"form": "[Ge(H₂O)₃]²⁺", "spin": "singlet", "shape": "trigonal pyramidal", "donors": {"H₂O": 3}, "free_energy_above_it_with_no_outer_waters_kJ_per_mol": {"ωB97M-V": 7.1, "PBE0-D3(BJ)": 8.3, "r²SCAN-D4": 10.9, "LC-ωPBE-D3(BJ)": 2.9}}], "its_clusters_with_outer_waters": [{"hydrogen_bonds_given_to_the_outer_waters": 8, "hydrogen_bonds_taken_from_them": 2, "ωB97M-V_charge_on_them_e": 0.69, "B3LYP-D4_bonds_to_the_centre_Å": {"H₂O": [2.003, 2.029, 2.2, 2.402]}, "ωB97M-V_chemical_potential_less_that_with_no_outer_waters_kJ_per_mol": -45.5}, {"its_form_in_this_cluster": {"form": "[Ge(H₂O)₃]²⁺", "spin": "singlet", "shape": "trigonal pyramidal", "donors": {"H₂O": 3}}, "hydrogen_bonds_given_to_the_outer_waters": 6, "hydrogen_bonds_taken_from_them": 0, "ωB97M-V_charge_on_them_e": 0.71, "B3LYP-D4_bonds_to_the_centre_Å": {"H₂O": [1.958, 1.982, 1.991]}, "ωB97M-V_chemical_potential_less_that_with_no_outer_waters_kJ_per_mol": -56.8}]}, {"species": "C₆H₄O₂²⁻", "spin": "singlet", "ωB97M-V_most_negative_donor's_charge_e": -0.92, "ωB97M-V_levels_eV": {"highest filled": -6.271, "lowest empty": 1.374}, "ωB97M-V_dipole_D": 12.17, "ωB97M-V_SMD_solvation_energy_kJ_per_mol": -926.7, "CCSD_T1_diagnostic": 0.017, "B3LYP-D4_zero_point_energy_kJ_per_mol": 218.0, "symmetry_number": 2, "searched": {"relaxations by the learned potential": 132, "constitutions ranked by DFT": 1, "forms that DFT began to relax": 3}, "its_clusters_with_outer_waters": [{"hydrogen_bonds_given_to_the_outer_waters": 0, "hydrogen_bonds_taken_from_them": 6, "ωB97M-V_charge_on_them_e": -0.68, "ωB97M-V_chemical_potential_less_that_with_no_outer_waters_kJ_per_mol": -67.7}, {"hydrogen_bonds_given_to_the_outer_waters": 0, "hydrogen_bonds_taken_from_them": 6, "ωB97M-V_charge_on_them_e": -0.68, "ωB97M-V_chemical_potential_less_that_with_no_outer_waters_kJ_per_mol": -67.4}, {"hydrogen_bonds_given_to_the_outer_waters": 0, "hydrogen_bonds_taken_from_them": 6, "ωB97M-V_charge_on_them_e": -0.65, "ωB97M-V_chemical_potential_less_that_with_no_outer_waters_kJ_per_mol": -65.4}]}, {"species": "[Ge(C₆H₄O₂)(H₂O)]", "spin": "singlet", "coordination_number": 3, "shape": "trigonal pyramidal", "bonds_to_the_centre": [{"donor": "phenolic O of C₆H₄O₂", "B3LYP-D4_lengths_Å": [1.895, 1.897], "ωB97M-V_bond_orders": [0.71, 0.71]}, {"donor": "H₂O", "B3LYP-D4_lengths_Å": [2.272], "ωB97M-V_bond_orders": [0.32]}], "ωB97M-V_charges_e": {"Ge": 0.92, "C₆H₄O₂": -1.1, "H₂O": 0.18}, "most_positive_proton": {"on": "O", "ωB97M-V_charge_e": 0.436, "B3LYP-D4_bond_length_Å": 0.973}, "ωB97M-V_levels_eV": {"highest filled": -8.039, "lowest empty": 0.856}, "ωB97M-V_dipole_D": 5.79, "ωB97M-V_SMD_solvation_energy_kJ_per_mol": -65.6, "CCSD_T1_diagnostic": 0.0141, "B3LYP-D4_zero_point_energy_kJ_per_mol": 292.9, "symmetry_number": 1, "searched": {"relaxations by the learned potential": 176, "constitutions ranked by DFT": 15, "forms that DFT began to relax": 9}, "other_forms": [{"form": "[Ge(C₆H₄O₂)(H₂O)₂]", "spin": "singlet", "shape": "seesaw", "donors": {"phenolic O of C₆H₄O₂": 2, "H₂O": 2}, "free_energy_above_it_with_no_outer_waters_kJ_per_mol": {"ωB97M-V": 9.7, "PBE0-D3(BJ)": 11.2, "r²SCAN-D4": 8.8, "LC-ωPBE-D3(BJ)": 13.3}}, {"form": "[Ge(C₆H₄O₂)]", "spin": "singlet", "shape": "bent", "donors": {"phenolic O of C₆H₄O₂": 2}, "free_energy_above_it_with_no_outer_waters_kJ_per_mol": {"ωB97M-V": 9.0, "PBE0-D3(BJ)": 8.0, "r²SCAN-D4": 10.6, "LC-ωPBE-D3(BJ)": 9.4}}], "B3LYP-D4_harmonic_wavenumbers_cm⁻¹": "76 105 138 186 207 221 296 332 340 466 475 551 559 578 612 630 650 762 762 811 867 876 955 997 1037 1108 1145 1202 1270 1282 1373 1482 1503 1579 1632 1638 3176 3186 3194 3200 3718 3798", "B3LYP-D4_atoms_Å": "Ge 0.000 0.000 0.000; O 0.026 1.460 -1.208; C 0.488 1.091 -2.433; C 0.702 1.974 -3.491; C 1.179 1.473 -4.712; C 1.436 0.106 -4.867; C 1.221 -0.785 -3.805; C 0.747 -0.290 -2.590; O 0.495 -1.056 -1.496; H 0.496 3.039 -3.357; H 1.350 2.160 -5.544; H 1.808 -0.275 -5.822; H 1.418 -1.855 -3.914; O 2.182 0.458 0.437; H 2.734 0.519 -0.364; H 2.605 -0.220 0.992", "forms_compared_with_outer_waters": {"about": "Each is from its own search, and as DFT left it. Their free energies are by ωB97M-V and the learned potential's vibrations, and are unsure by about 10 kJ/mol. ", "forms": [{"form": "[Ge(C₆H₄O₂)(H₂O)]", "spin": "singlet", "shape": "trigonal pyramidal", "donors": {"phenolic O of C₆H₄O₂": 2, "H₂O": 1}, "free_energy_kJ_per_mol": 0}, {"form": "[Ge(C₆H₄O₂)(H₂O)₂]", "spin": "singlet", "shape": "seesaw", "donors": {"phenolic O of C₆H₄O₂": 2, "H₂O": 2}, "free_energy_kJ_per_mol": 30}]}, "its_clusters_with_outer_waters": [{"hydrogen_bonds_given_to_the_outer_waters": 2, "hydrogen_bonds_taken_from_them": 3, "ωB97M-V_charge_on_them_e": 0.03, "B3LYP-D4_bonds_to_the_centre_Å": {"phenolic O of C₆H₄O₂": [1.933, 1.947], "H₂O": [2.054]}, "ωB97M-V_chemical_potential_less_that_with_no_outer_waters_kJ_per_mol": -11.5}], "the_first_cluster's_B3LYP-D4_atoms_Å": "Ge 0.000 0.000 0.000; O 0.096 1.271 -1.453; C 0.510 0.707 -2.619; C 0.693 1.415 -3.806; C 1.131 0.729 -4.950; C 1.382 -0.648 -4.902; C 1.193 -1.364 -3.709; C 0.757 -0.683 -2.574; O 0.538 -1.276 -1.368; H 0.498 2.489 -3.830; H 1.278 1.279 -5.883; H 1.722 -1.174 -5.797; H 1.382 -2.438 -3.656; O 1.931 0.440 0.544; H 2.684 0.216 -0.106; H 2.170 -0.002 1.417; O 2.763 -2.785 -0.774; H 1.912 -2.341 -0.995; H 2.855 -3.530 -1.420; O -0.420 -4.079 1.515; H -0.935 -3.446 2.037; H 0.523 -3.824 1.663; O 0.289 -5.318 -2.909; H -0.172 -4.739 -2.244; H 0.011 -6.222 -2.696; O 3.920 -0.290 -0.950; H 3.968 0.048 -1.880; H 3.671 -1.241 -1.012; O -0.917 -3.624 -1.177; H -0.761 -3.824 -0.223; H -0.433 -2.779 -1.319; O 4.133 0.741 -3.464; H 3.935 1.701 -3.305; H 3.399 0.428 -4.019; O 2.942 -4.817 -2.589; H 3.376 -5.605 -2.227; H 1.992 -5.075 -2.710; O 3.619 3.352 -2.933; H 2.987 3.361 -2.175; H 4.452 3.738 -2.581; O 2.228 -3.355 1.784; H 2.802 -4.053 2.133; H 2.499 -3.225 0.833; O 2.469 -0.831 2.795; H 2.440 -1.778 2.505; H 3.371 -0.689 3.120; O 1.819 3.335 -0.819; H 2.284 2.967 -0.051; H 1.156 2.640 -1.042; O 6.054 4.389 -2.021; H 5.966 5.214 -1.519; H 6.483 3.776 -1.402"}], "run_times": ["a search by a learned potential (OrbMol-v2, with a cheap continuum), with single points by B3LYP-D4 in C-PCM water in PySCF, 3 runs (3 to 16 atoms): 18 to 85 s each on 8 vCPUs (AMD EPYC, Intel Xeon).", "relaxation of the likeliest forms by B3LYP-D4 in C-PCM water, in PySCF, 2 runs (16 to 22 atoms): 370 to 787 s each on 8 vCPUs (AMD EPYC).", "a search by a learned potential (OrbMol-v2, with a cheap continuum), with single points and forces by B3LYP-D4 in C-PCM water in PySCF, 2 runs (16 to 25 atoms): 80 to 589 s each on 8 vCPUs (AMD EPYC).", "relaxation of the likeliest forms by B3LYP-D4 in C-PCM water, in PySCF, 2 runs (3 to 12 atoms): 17 to 85 s each on 4 vCPUs (AMD EPYC).", "vibrations by B3LYP-D4 in C-PCM water, in PySCF, 4 runs (3 to 13 atoms): 5 to 278 s each on 4 vCPUs (AMD EPYC, Intel Xeon).", "def2-TZVPD single points in PySCF, in four functionals in SMD water, and in ωB97M-V also in C-PCM and a vacuum, 10 runs (3 to 19 atoms): 11 to 556 s each on 4 vCPUs (AMD EPYC).", "vibrations by B3LYP-D4 in C-PCM water, in PySCF, 4 runs (13 to 19 atoms): 170 to 696 s each on 16 vCPUs (AMD EPYC, Intel Xeon).", "a search of outer waters by a learned potential (OrbMol-v2, with a cheap continuum), 9 runs (48 to 55 atoms): 882 to 1,184 s each on 32 vCPUs (AMD EPYC, Intel Xeon).", "relaxation with outer waters by B3LYP-D4 in C-PCM water, in PySCF, 9 runs (48 to 55 atoms): 545 to 1,188 s each on 16 vCPUs (AMD EPYC, Intel Xeon).", "def2-TZVPD single points in PySCF, in three functionals in SMD water, 7 runs (48 to 52 atoms): 778 to 1,150 s each on 16 vCPUs (AMD EPYC, Intel Xeon).", "vibrations with outer waters by B3LYP-D4 in C-PCM water, in PySCF, 12 runs (48 to 52 atoms): 926 to 2,784 s each on 32 vCPUs (AMD EPYC, Intel Xeon).", "def2-TZVPD single points in PySCF, in three functionals in SMD water, 2 runs (52 to 55 atoms): 835 to 857 s each on 32 vCPUs (AMD EPYC)."]}